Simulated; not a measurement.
{"formula": "Mg4Cu5Zn", "space_group": "P4/mmm", "property": "orbital make-up of the electronic states", "method": {"name": "r²SCAN, with Löwdin's projections of the states", "program": "our DFT code", "known_error": "In our tests on 61 crystals, our DFT code and VASP agreed within 0.05 eV on a centre and 1 point on a share nine times in ten, but another choice of orbitals often changes a share by 10 to 60% of itself, and typically moves a centre by 0.1 eV, or by 0.3 for an early metal's d and 0.7 for a metal's p."}, "notes": ["Our DFT code projects the states on free atoms' orbitals, made orthogonal by Löwdin's method, and our own script averages over energy, so counts and shares are approximate.", "A shell's centre is the mean energy of the middle 80% of its filled states, over all its element's atoms, and its marks are the means around their 10% and 90% points. Its count includes its share of the bonds, so a formally empty shell has one too.", "In our tests against measurement (in arXiv:1505.05245 and arXiv:2007.11150), r²SCAN put the d states of Zn and Cd 1.6 to 3.2 eV too high.", "Energies are from the Fermi level, and states are counted down to −12 eV, or −17 for Zn 3d. A shell may have gaps between its marks, so its centre is a mean and needn't be a level. Weight in a distant band can pull a mark far out, and the centre too.", "Densities of states are of both spins, and are converged to about 5%, except beside narrow peaks and in dips. Those at the Fermi level are averaged over about 0.1 eV, so beside a steep edge they take in its tail."], "caution": "Some of these results are doubtful; see the notes after them.", "values": {"filled_shells": {"Cu 3d": {"electrons_per_atom": 9.9, "centre_eV": -3.23, "lower_mark_eV": -4.0, "upper_mark_eV": -2.6}, "Zn 3d": {"electrons_per_atom": 10.0, "centre_eV": -7.64, "lower_mark_eV": -7.9, "upper_mark_eV": -7.1}}, "states_at_the_fermi_level_per_eV_per_atom": 0.27, "mean_states_per_eV_per_atom_in_ranges_from_the_fermi_level": {"−1.5 to 0 eV": 0.32, "−0.3 to 0 eV": 0.28, "0 to 0.3 eV": 0.27, "0 to 1.5 eV": 0.25}, "shares_at_the_fermi_level_percent": {"Cu 3d": 10, "the rest": 89}, "states_at_the_fermi_level_per_eV_per_atom_of_its_element": {"Cu 3d": 0.056, "Zn 3d": 0.006}}, "structure": {"cell": {"a": 3.061, "c": 15.583}, "sites": [["Mg", "2g", 0, 0, 0.1029], ["Mg", "2g", 0, 0, 0.3091], ["Cu", "1c", 0.5, 0.5, 0], ["Cu", "2h", 0.5, 0.5, 0.2061], ["Cu", "2h", 0.5, 0.5, 0.4153], ["Zn", "1b", 0, 0, 0.5]], "relaxed_in": "r²SCAN", "starting_structure": "a guess, made by putting other elements into a known structure and scaling its cell"}, "ground_state": {"method": "r²SCAN", "program": "our DFT code", "energy_above_hull_meV_per_atom": 77, "magnetic_order": "none"}, "notes_on_the_results": {"notes": ["Within 1.5 eV of the Fermi level the density of states, per eV and atom and averaged over about 0.1 eV, is highest (0.36) at −1.35 eV. Within 1.5 eV of the Fermi level it is lowest (0.23) at +0.70 eV.", "The rest of the states lies in shells that aren't named, such as most elements' outer s, or in no orbital, as between the atoms. At the Fermi level it is so large that the named shells are a poor description. Most metals' empty p shells aren't projected on, so their neighbours' counts and shares take in part of that weight."]}, "run_times": {"this_property": ["Our DFT code, r²SCAN single point with density of states (10 atoms, 432 k-points, 2,205-point k-mesh for the density of states): 30 s on 16 vCPUs (Intel Xeon)."]}}